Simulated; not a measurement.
{"step": "Al(N(CH3)2)Cl* → AlCl* + N(CH3)2*", "face": "CoAl(110)", "about": "Part of a network of reactions for the thermal atomic layer deposition of CoAl on itself. The slab was cut from the crystal at rev-vdW-DF2's lattice (a = 2.839 Å), and is 6.2 Å thick, with its lowest 50% of atoms held and Al and Co outermost. It's the face that NiAl and RhAl have lowest in rev-vdW-DF2, and its surface energy is 5% above that of CoAl's own lowest, (210), at the middle of the film's range of chemical potentials. In rev-vdW-DF2's tests of this slab with Cl, CO and an adatom, a finer k-mesh than the energies' moved an energy of adsorption by up to 0.02 eV (0.8%), a wider cell (where the site was the same) by 0.006 eV (0.3%), and more held layers by 0.04 eV (1.9%), where the percentages are of those energies' mean size. The clean slab has no moment in rev-vdW-DF2, but r²SCAN+rVV10 has a magnetic state that is 41 meV an atom lower, which isn't used.", "method": "Plane-wave PAW DFT in our DFT code. rev-vdW-DF2 made the structures and vibrations, from starts that learned potentials proposed, and r²SCAN+rVV10, optB88-vdW and RPBE are single points on those structures. optB88-vdW is close kin to rev-vdW-DF2, so their agreement shows little, and RPBE has no dispersion, so it binds large fragments too weakly. A star marks what is adsorbed. Each fragment is alone in its cell on a clean face, where a film that grows is crowded and rough. Energies are electronic, with no zero-point energy unless they say so. The slab is Al32Co32, with its lowest 32 atoms held, in a cell of 0.91 nm² by 22.5 Å, with a dipole correction. Its k-mesh is 2×2 shifted for structures and 3×3 shifted for energies, which are extrapolated from a Gaussian smearing of 0.2 eV. Each energy had a search for lower electronic states. rev-vdW-DF2's also tested for a magnet, and the other methods have spin only where it found one. Wavenumbers are with the slab held still, so by the reduced mass the stretch of a bond to one of its atoms is too low, by up to about half where that atom is much the lighter. Reactants and products are each at their lowest found, and apart, from runs that aren't among those timed here. Atoms count as bonded within 1.22 times the sum of their covalent radii plus 0.1 Å, and hollows of different stacking aren't told apart.", "search": "The learned potential PET-MAD began 18 scans and 40 guesses with the bonds half made, and refined the lowest, which it also tried at 24 other places. Another learned potential climbed from 32 copies of the lowest tops. DFT tried 2 of the lowest paths, and a lower one may exist. Moves between sites and conformers are taken to be faster than the step. One calculator jumped between all these structures, which is the likely cause of any warning on its trajectory's energy.", "known_errors": ["Against 15 barriers of small molecules on Ru, Rh, Ir and NiAl, derived from measurements (three are those of functionals that match molecular beams, one of them RPBE), the mean absolute error was 0.41 eV (46% of the mean size) in rev-vdW-DF2, 0.50 (55%) in r²SCAN+rVV10, 0.35 (39%) in optB88-vdW and 0.16 (18%) in RPBE. On average rev-vdW-DF2 put the 7 from the gas 0.56 eV (77%) too low, the 5 splittings on the surface 0.29 eV (31%) too low and the 3 recombinations 0.28 eV (22%) too high. In rev-vdW-DF2, 29 differences between them of over 0.2 eV (0.87 on average) were 58% off, and 86% had the right sign. So rev-vdW-DF2 missed our pass mark (0.2 eV and 25%, with differences under 50% off and 85% right in sign). RPBE met it. Trends between faces are barely tested. No measured case had a halogen, a precursor or a large ligand, or was on Mo or a silicide.", "In all 26 whole reactions that were checked against tabulated enthalpies (of metal halides, carbonyls and RuO₄), all four methods put the way from the gaseous precursor to the film too far uphill, by a mean 1.6 to 1.9 eV a molecule (47% to 57% of the mean size). Their spread doesn't show this error, and how it's shared among the steps is unknown.", "A random 162 steps were searched again on PET-MAD alone, about three times as hard and from another seed. In rev-vdW-DF2 its top was over 0.1 eV lower (about 14% of a typical barrier) in 24, and that much higher in 11. Only 10 of the lower ones were converged saddles that lead to the products, and those were at most 0.5 eV lower.", "As a test of the program alone, VASP made r²SCAN+rVV10 single points on the same structures for 1099 steps of smaller fragments without spin. Its barriers differed from our DFT code's by a mean 0.004 eV (0.6% of their mean size), and by at most 0.03."], "outcome": "The top is a saddle that was converged on DFT's forces, with a negative curvature along its mode. DFT relaxations from its two sides gave the structures before and after it. Those could stop at 0.05 eV/Å, so either may be a shelf and no true minimum.", "top_above_the_reactants_eV": {"rev-vdW-DF2": 0.56, "r²SCAN+rVV10": 0.4, "optB88-vdW": 0.63, "RPBE": 0.73, "range": "0.33 eV, 57% of their mean size (0.23 eV without RPBE)"}, "reaction_energy_eV": {"rev-vdW-DF2": 0.18, "r²SCAN+rVV10": -0.02, "optB88-vdW": 0.28, "RPBE": 0.33, "range": "0.35 eV, 173% of their mean size (0.30 eV without RPBE)", "signs": "too near zero to tell"}, "rates": {"about": "By transition-state theory, at kT/h over the highest in free energy of the top and the two sides, with no tunnelling, diffusion or count of equivalent paths. Where two fragments meet, a constant is per site, and is to be multiplied by both coverages. The adsorbate's atoms vibrate harmonically on a rigid slab, with imaginary modes and those under 50 cm⁻¹ raised to that, which understates the entropy of what is loosely bound.", "°C": [200, 300, 400], "forward": {"rev-vdW-DF2_zero_point_change_to_the_top_eV": -0.04, "rev-vdW-DF2_prefactor_over_the_top_at_300_°C_per_s": "2.0e+12", "log10_rate_constant_per_s": {"rev-vdW-DF2": [6.7, 7.7, 8.4], "r²SCAN+rVV10": [8.5, 9.2, 9.6], "optB88-vdW": [6.0, 7.2, 7.9], "RPBE": [5.0, 6.3, 7.2], "range": [3.5, 2.9, 2.4], "range_without_RPBE": [2.5, 2.0, 1.7]}}, "backward": {"rev-vdW-DF2_zero_point_change_to_the_top_eV": -0.01, "rev-vdW-DF2_prefactor_over_the_top_at_300_°C_per_s": "3.8e+12", "log10_rate_constant_per_s": {"rev-vdW-DF2": [8.6, 9.3, 9.8], "r²SCAN+rVV10": [8.1, 8.9, 9.5], "optB88-vdW": [8.9, 9.6, 10.1], "RPBE": [8.4, 9.2, 9.7], "range": [0.8, 0.7, 0.6], "range_without_RPBE": [0.8, 0.7, 0.6]}}}, "in_rev-vdW-DF2": {"apart": {"Al(N(CH3)2)Cl*": "Al to 2 Al and 2 Co; N to 1 Al", "AlCl*": "Al to 2 Al and 2 Co", "N(CH3)2*": "N to 1 Al and 1 Co; H to 1 Co"}, "along_the_path": {"before": {"eV_against_the_top_on_the_structures_mesh": -0.59, "parting_Al1–N6_Å": 1.93, "bonded": "Al to 2 Al and 2 Co; N to 1 Al"}, "top": {"eV_against_the_top_on_the_structures_mesh": 0.0, "parting_Al1–N6_Å": 2.4, "bonded": "Al to 2 Al and 2 Co; N to 1 Al"}, "after": {"eV_against_the_top_on_the_structures_mesh": -0.37, "parting_Al1–N6_Å": 3.34, "bonded": "Al to 2 Al and 2 Co; H to 1 Co; N to 1 Al and 1 Co"}}, "at_the_top": {"bonds_to_the_slab_Å": {"Al1–Co(s)": [2.39, 2.39], "Al1–Al(s)": [2.55, 2.92], "N6–Al(s)": [2.02]}, "own_bonds_Å": {"Al1–N6": 2.4, "C2–N6": 1.48, "N6–C7": 1.48, "Al1–Cl11": 2.13}, "bader_charge_e": 0.16, "bader_charges_e": {"Al1": 1.69, "C2": 0.29, "N6": -1.34, "C7": 0.29, "Cl11": -0.81}, "work_function_eV": {"clean": 5.0, "with_it": 4.82}, "d_band_centre_of_the_bonded_atoms_when_clean_eV": -0.72, "largest_move_of_a_slab_atom_Å": 0.11, "wavenumbers_cm-1": "163i 50 74 92 129 161 183 194 234 248 270 303 333 467 540 870 998 1058 1080 1111 1174 1357 1381 1398 1420 1427 1445 2706 2895 2902 2957 2963 2973", "structure_Å": "Al1 0.00 0.00 1.75; C2 2.18 -2.36 2.49; H3 1.53 -2.36 3.39; H4 3.20 -2.64 2.79; H5 1.78 -3.15 1.81; N6 2.16 -1.03 1.84; C7 2.85 -0.09 2.74; H8 2.41 -0.14 3.75; H9 3.93 -0.33 2.82; H10 2.75 0.95 2.39; Cl11 -0.42 0.13 3.83; Al(s) 1.46 -1.03 -0.06; Al(s) -1.92 1.31 -0.02; Co(s) -1.04 -1.00 -0.15; Co(s) 0.55 1.29 -0.19"}}, "run_times": ["a search for a fragment's poses with the learned potential PET-MAD (75 atoms): 574 s on 16 vCPUs (AMD EPYC).", "a search for a step's saddles with the learned potential PET-MAD (75 atoms): 1,000 s on 16 vCPUs (AMD EPYC).", "rev-vdW-DF2 search for a saddle and its ends in our DFT code, with the learned potential PET-MAD choosing the steps (75 atoms): 342 s on 16 vCPUs (AMD EPYC).", "rev-vdW-DF2 relaxation of a slab in our DFT code (64 atoms): 17 s on 16 vCPUs (AMD EPYC).", "rev-vdW-DF2 single point on a slab in our DFT code, with a search for lower electronic states, 3 runs (64 to 75 atoms): 11 to 453 s each on 16 vCPUs (AMD EPYC, Intel Xeon).", "r²SCAN+rVV10 single point on a slab in our DFT code, with a search for lower electronic states, 2 runs (64 to 75 atoms): 62 to 91 s each on 16 vCPUs (AMD EPYC).", "optB88-vdW single point on a slab in our DFT code, with a search for lower electronic states, 2 runs (64 to 75 atoms): 23 to 35 s each on 16 vCPUs (AMD EPYC).", "RPBE single point on a slab in our DFT code, with a search for lower electronic states, 2 runs (64 to 75 atoms): 15 to 19 s each on 16 vCPUs (AMD EPYC).", "searches for saddles and their ends with a learned potential, and not DFT (75 atoms): 13 s on one shared H100.", "rev-vdW-DF2 force constants of an adsorbate by finite differences in our DFT code, 2 runs (75 atoms): 323 to 749 s each on 16 vCPUs (AMD EPYC, Intel Xeon)."]}